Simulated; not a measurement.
{"formula": "Y3Mg3Ag2Ga", "space_group": "P-62m", "property": "optical response and colour of a metal", "method": {"name": "r²SCAN", "program": "dft", "known_error": "In our tests on 21 metals, its reflectance near 633 nm missed the measured one by 4 percentage points in the median, but by 19 to 28 in copper, TiN and AuAl₂, and in an earlier test by 38 in VN."}, "notes": ["The spectrum is that of independent particles, without local fields or spin–orbit coupling. The free electrons' damping isn't calculated, but taken as 0.1 eV. The transitions between bands are smeared by 0.1 eV, and their lifetimes, which would smooth peaks and dips, are left out.", "A reflectance is a flat surface's at normal incidence, and the colour is that of its mirror reflection in daylight. They and ε are means over polarisations. The film is free-standing and has that mean ε, and the sunlight is AM1.5G. The sphere is far smaller than the wavelength, and a value for a range is a mean over photon energy.", "r²SCAN puts the filled d bands of Ag too high, so any transitions from them begin too low, in a true metal by some tenths of an eV.", "The lowest plasmon is taken as the first energy at which ε₁ rises through zero with an ε₂ under 2, or under 5 if that zero is sharp. The strongest peak of energy loss can lie far higher. Over 8 eV ε₁ often grazes zero, so the plasmon can be many eV wide, and another zero could have counted. Its energy hasn't been tested against measurement."], "values": {"unscreened_plasma_energy_of_free_electrons_eV": 3.62, "least_unscreened_plasma_energy_over_polarisations_eV": 2.88, "polarisation_of_plasmon_and_onset": "along c", "lowest_plasmon_eV": 12.08, "interband_onset_eV": null, "reflectance_percent": {"450 nm": 60, "550 nm": 61, "633 nm": 61, "650 nm": 60}, "permittivity_at_633_nm": {"ε1": -7.3, "ε2": 20}, "interband_ε2": {"0.5 eV": 64, "0.75 eV": 39, "1 eV": 32, "1.25 eV": 28, "1.5 eV": 23, "2 eV": 19, "3 eV": 7.2, "5 eV": 5.7}, "plasmonic_quality_−ε1/ε2_at_633_nm": 0.37, "colour_CIELAB": {"L*": 83, "a*": 0, "b*": 1, "C*": 1}, "sunlight_absorbed_by_an_opaque_piece_percent": 36, "daylight_through_a_10_nm_film_percent": 27, "width_of_hyperbolic_range_eV": 0.0, "absorption_of_a_small_sphere_in_water_um2_per_um3": {"400 to 700 nm": 22, "700 to 1350 nm": 5.5}, "mean_interband_ε2_from_800_to_2500_nm": 35}, "structure": {"cell": {"a": 7.636, "c": 4.156}, "sites": [["Y", "3f", 0.4098, 0, 0], ["Mg", "3g", 0.7575, 0, 0.5], ["Ag", "2d", "1/3", "2/3", 0.5], ["Ga", "1a", 0, 0, 0]], "relaxed_in": "r²SCAN", "starting_structure": "a calculated one from the Open Quantum Materials Database"}, "ground_state": {"method": "r²SCAN", "program": "dft", "energy_above_hull_meV_per_atom": 53, "magnetic_order": "none"}, "notes_on_the_results": {"notes": ["The free electrons' plasma energy is 3.62 eV (2.9 across c and 4.8 along c). The plasmon is given for light polarised along c, where the crystal conducts best. That polarisation's ε₁ first rises through zero at 4.19 eV, but with an ε₂ of 4.8 that is too damped to count as a plasmon. With such a loss a zero counts only if its width is under a fifth of its energy, and this one's width is 1.42 eV. The lowest zero that is sharp, or has little loss, is the plasmon at 12.08 eV.", "Up to 8 eV, the mean ε₂ of the transitions between bands has a local peak of 6.2 at 5.2 eV. For light polarised along c, the ε₂ of the transitions between bands is already over 1 at 0.3 eV, the lowest energy that is looked at, so no onset is given. A clear window, in which it stays under 1 just above the plasmon, is looked for only where the plasmon lies under 5 eV.", "At 633 nm, by axis, ε is −9.8 + 22i across c and −2.5 + 15i along c. Depending on the polarisation, it reflects 65% across c and 52% along c, a contrast of 13 points.", "Between 0.5 and 5 eV, a small sphere of it in water absorbs with its most prominent peak at 3.48 eV, where its cross-section for each volume is 76 μm² per μm³ and ε is −3.0 + 4.4i for the polarisation that absorbs most. The sphere's plasmon needs ε₁ near −3.5 and a small ε₂.", "From 4.19 eV to 4.35 eV, ε₁ is negative for one polarisation and positive for another, and that is the widest of several such stretches. But to count as hyperbolic it has to be larger in size than ε₂ in both, and no such range is 0.05 eV wide. Within that stretch it comes nearest at 4.28 eV, where ε is −0.34 + 5.4i across c and 0.34 + 5.6i along c."]}, "run_times": {"this_property": ["r²SCAN single point with independent-particle optics (9 atoms, 396 k-points, 133 bands, k·p interpolation between the k-points): 95 s on 4 vCPUs (AMD EPYC)."]}}